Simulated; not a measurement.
{"formula": "Ca4NpN4", "space_group": "C2/m", "property": "relaxed structure and formation energy", "method": {"name": "r²SCAN", "program": "dft", "known_error": "On compounds of Pa to Cm in our tests, with or without rVV10, it missed over 50 measured formation enthalpies by 0.07 to 0.08 eV per atom and 147 volumes by 2.2% on average."}, "notes": ["A learned potential took the relaxation's first steps, and DFT finished it. No distortion of lower symmetry was looked for, except any that an order of spins or orbitals brings, so the crystal may be unstable against one.", "The values with spin–orbit coupling rest on a further run, with no atom moved and the spins started along c. All the others leave it out. With Pa to Cm we haven't tested the coupling's effect on the formation energy against measurement, and it can differ much between functionals and between programs.", "The hull is built from a list of measured and predicted phases of these elements, in the same method. Most of those were relaxed by a learned potential and then loosely by DFT, which in a few left the potential's cell as it was.", "In our tests the cohesive energies of Th to Cm missed by up to 1 eV per atom.", "A label such as Ca1 counts that element's sites, in the structure's order.", "The formation energy is relative to fcc Ca, α-Np and N₂ molecules.", "Our list of phases has no other structure of this formula, so none was compared.", "A partly filled 5f shell has several states in r²SCAN, and a calculation can end in one that is up to 0.1 eV per atom above the lowest, with another gap and another ranking of the magnetic orders.", "The moments on neptunium are the spins alone, without the orbital moment, which opposes the spin and is usually as large or larger. The real moments on neptunium, and their order, may be quite different, or they may vanish.", "Neptunium has no stable isotope, so this crystal is radioactive.", "r²SCAN can choose the wrong magnetic order, or give one to a crystal that really has none."], "caution": "Some of these results are doubtful; see the notes after them.", "structure": {"cell": {"a": 11.698, "b": 3.53, "c": 8.628, "beta": 121.26}, "sites": [["Ca", "4i", 0.2021, 0, 0.8082], ["Ca", "4i", 0.3899, 0, 0.61], ["Np", "2a", 0, 0, 0], ["N", "4i", 0.1796, 0, 0.2666], ["N", "4i", 0.4158, 0, 0.0865]], "relaxed_in": "r²SCAN", "before_relaxation": {"source": "a calculated one from the Alexandria database", "space_group": "C2/m", "cell": {"a": 11.74, "b": 3.538, "c": 8.677, "beta": 120.88}, "sites": [["Ca", "4i", 0.2034, 0, 0.8084], ["Ca", "4i", 0.3912, 0, 0.6117], ["Np", "2a", 0, 0, 0], ["N", "4i", 0.178, 0, 0.264], ["N", "4i", 0.4168, 0, 0.0849]]}}, "values": {"formation_energy_eV_per_atom": -1.252, "energy_above_hull_meV_per_atom": 24, "cohesive_energy_eV_per_atom": 4.79, "band_gap_eV": 0.51, "gap_is_direct": false, "least_direct_gap_eV": 0.53, "density_g_per_cm3": 4.94, "volume_Å3_per_atom": 16.92, "magnetic_order": "antiferromagnetic", "kind_of_order_is_decided_in_this_method": true, "net_moment_μB_per_formula_unit": 0.0, "formation_energy_with_spin_orbit_eV_per_atom": -1.273, "band_gap_with_spin_orbit_eV": 0.5, "dimensions_of_bonding": 3, "is_polar": false, "nearest_neighbours_Å": {"Np–N": 2.17, "Ca–N": 2.41}, "neighbours": {"Ca1": "5 N (1 at 2.41, 2 at 2.52 and 2 at 2.67 Å) [CaN₅ square pyramid]", "Ca2": "4 N (2 at 2.41, 1 at 2.42 and 1 at 2.70 Å) [CaN₄, with angles of 82, 94, 99 and 178°]", "Np": "6 N (2 at 2.17 and 4 at 2.32 Å) [NpN₆ octahedron, angles 81 to 99°]", "N1": "1 Np at 2.17 Å and 5 Ca (2 at 2.41, 2 at 2.52 and 1 at 2.70 Å)", "N2": "2 Np at 2.32 Å and 4 Ca (1 at 2.41, 1 at 2.42 and 2 at 2.67 Å)"}, "shortest_distances_of_other_pairs_Å": {"Ca–Ca": 3.31, "Ca–Np": 3.41, "Np–Np": 3.53}, "lowest_mixture_of_other_formulas": [{"formula": "Ca2NpN3", "space_group": "C2/m", "share_of_atoms": 0.667, "formation_energy_eV_per_atom": -1.465, "structure_is_by_analogy": true}, {"formula": "Ca2N", "space_group": "R-3m", "share_of_atoms": 0.333, "formation_energy_eV_per_atom": -0.897, "structure_is_from": "the Materials Project"}], "energy_above_that_mixture_meV_per_atom": 24}, "notes_on_the_results": {"notes": ["Through its 5 N, Ca1 shares edges with 5 Ca and 3 Np, and corners with 7 Ca (Ca–N–Ca 88 to 171°) and 2 Np. Through its 4 N, Ca2 shares edges with 3 Ca and 2 Np, and corners with 9 Ca (Ca–N–Ca 88 to 171°) and 1 Np. Through its 6 N, Np shares edges with 10 Ca and 2 Np, and corners with 6 Ca.", "Its gap is called direct or indirect in the zone of the magnetic cell, which is 4 times as large as the crystal's primitive cell and folds its bands. r²SCAN puts the filled 5f levels of neptunium too high and the empty ones too low, so the real gap may be much wider than r²SCAN's.", "Spin–orbit coupling changes the gap by at most a third, and on average narrows the direct gaps by under a third of the least one, so the bands are taken not to be inverted by it. Its band edges weren't searched for again with spin–orbit coupling, so its gap with that may be too wide."]}, "run_times": {"relaxation_and_ground_state": ["The learned potential PET-OMat, first guess at the structure, which DFT may not use (9 atoms): 10 s on 4 vCPUs (AMD EPYC).", "r²SCAN single point, 2 runs (9 atoms): 15 s (81 k-points, spin-polarised) and 15 s (216 k-points, light settings) on 4 vCPUs.", "r²SCAN single point, 23 runs (spin-polarised): from 11 s (9 atoms, 81 k-points) to 4.6 min (36 atoms, 80 k-points) on 16 vCPUs, summing to 25 min.", "r²SCAN single point, 4 runs (36 atoms, 72 k-points, spin-polarised, light settings): 2.5 to 5.1 min each on 32 vCPUs (Intel Xeon), summing to 15 min.", "r²SCAN relaxation, 2 runs (spin-polarised): 2.2 min (9 atoms, 288 k-points, 8 steps) and 15 min (36 atoms, 36 k-points, 7 steps) on 16 vCPUs (Intel Xeon).", "r²SCAN single point with band energies, 4 runs (36 atoms, spin-polarised): from 1.8 min (24 k-points, bands at 14 k-points) to 9.1 min (80 k-points, bands at 144 k-points) on 16 vCPUs (Intel Xeon), summing to 19 min.", "r²SCAN+SOC single point with band energies (36 atoms, 24 k-points, bands at 14 k-points): 15 min on 16 vCPUs (Intel Xeon).", "Together these used 29 vCPU-hours."]}}